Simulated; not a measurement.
{"formula": "Tl2PaI2Cl4", "space_group": "C2/m", "property": "lattice thermal conductivity", "of": {"temperature_K": 300}, "method": {"name": "the phonons' Boltzmann equation with three-phonon, four-phonon and isotope scattering but none by spins, and wave-like tunnelling between branches, on forces from r²SCAN+rVV10", "program": "The DFT code, phono3py 4.13 and FourPhonon 1.3, with our own scripts for the force constants", "known_error": "In our tests near 300 K, some in PBEsol, crystals that were too anharmonic for this method or had imaginary modes came out at 0.3 to 4 times the measured value."}, "notes": ["I and Cl are ordered here on sites with like surroundings, over which a real sample may mix them at random. The conductivity is the ordered model's. Scattering by disorder is left out, so the disordered alloy's may be several times lower, above all where it mixes unlike masses.", "The forces are those of the ferromagnetic state that was calculated, at 0 K. Heat that the spins carry is left out, and so is their scattering of phonons. That scattering would lower the lattice's part, above all where the spins are disordered. In our test at 300 K, MnF₂, MnO and MnTe, and NiO and Fe₂O₃ with a U, came out at 0.7 to 1.4 times their measured conductivities, but Cr₂O₃ at 3.4 times.", "Pa is taken as one isotope, and the defects that radioactive decay leaves in a real crystal, which lower its conductivity, are left out.", "Wavevectors q are in the reciprocal axes of the conventional cell.", "The vibrations are calculated without spin–orbit coupling, which can shift them with such heavy atoms.", "The remaining notes are on the crystal's structure and ground state.", "Few compounds of Pa have been made, so a missing competing phase is likelier than usual.", "A partly filled 5f shell has several states in r²SCAN, and a calculation can end in one that is up to 0.1 eV per atom above the lowest, with another gap and another ranking of the magnetic orders.", "r²SCAN puts the filled 5f levels of protactinium too high and the empty ones too low, so the real gap may be much wider than r²SCAN's, as it was by 1.5 to 2 eV in our tests of three dioxides.", "With spin–orbit coupling a gap in r²SCAN+rVV10 is usually too narrow, so it needn't be nearer the real one than the gap without.", "r²SCAN+rVV10 can choose the wrong magnetic order, or give one to a crystal that really has none."], "caution": "Some of these results are doubtful; see the notes after them.", "values": {"conductivity_W_per_m_K": null}, "structure": {"cell": {"a": 12.71, "b": 7.202, "c": 7.141, "beta": 94.74}, "sites": [["Tl", "4i", 0.3204, 0, 0.7673], ["Pa", "2a", 0, 0, 0], ["I", "4i", 0.1463, 0, 0.36], ["Cl", "8j", 0.1172, 0.2563, 0.8573]], "relaxed_in": "r²SCAN+rVV10", "starting_structure": "a calculated one from the Alexandria database"}, "ground_state": {"method": "r²SCAN+rVV10", "program": "dft", "energy_above_hull_meV_per_atom": 61, "magnetic_order": "ferromagnetic", "kind_of_order_is_decided_in_this_method": false}, "notes_on_the_results": {"notes": ["The conductivity isn't settled, since at 300 K the calculated widths of its phonons are on average 16.5% of their frequencies, counting none as over 100%, and we trust this perturbation theory only up to 8%. Without four-phonon scattering, whose calculated rates are unsure once they are so high, the mean width would be 10.1%. The fitted force constants give no imaginary phonon.", "The solution itself came to 0.25 W/(m K), as a mean over directions. That and the figures below may be far off, and count as no values. In our tests, crystals that were too anharmonic mostly came out at 0.4 to 0.9 times their measured conductivities, but CuI at 4 times. The force constants were fitted to the forces in 158 randomly displaced supercells, with Born charges found by perturbation theory with PBEsol+U, on the crystal as relaxed in that, with a U of 4 eV on Pa.", "By direction, the solution came to 0.23 W/(m K) along a, 0.31 along b and 0.21 along c, and its principal values are 0.19, 0.26 and 0.31. The lowest lies 35° from c.", "The heat capacity is 1.11 MJ/(m³ K). In displacements as large as classical thermal motion's, the cubic forces are 25% of the harmonic ones. The strongest bonds set that figure, which says little of a loosely held atom. Over all the modes, most of which carry little heat, the phonons' widths are on average 16.5% of their frequencies, and would be 10.1% without four-phonon scattering. Four-phonon collisions make 26% of the scattering of those that carry the heat.", "Half of the heat is carried by phonons below 17 cm⁻¹, and nine tenths below 161, in a spectrum that reaches 300 and whose widest gap runs from 166 to 243. Half is carried by free paths of over 3.6 nm, in modes that hold 1.5% of the heat capacity. Half is carried by phonons that are faster than 1.1 km/s, and half by those that live longer than 3.2 ps. These medians follow whichever modes still carry the heat, so more scattering can raise them.", "By frequency, in steps of 50 cm⁻¹ from zero, the shares of the heat are 74, 6, 7, 4, 0 and 9%. By branch, counted from the lowest at each wavevector, the first 6 carry 20, 29, 16, 1, 1 and 1%, and the other 21 together 31%.", "These are the 8 modes with the largest shares of the heat on this mesh of 1,210 wavevectors, each with its number of equivalent wavevectors, its frequency, speed and lifetime, and their joint share: branch 2 at q = (0, 0, 1/11), ×2, 5 cm⁻¹, 1.3 km/s, 56 ps, 2.3%; branch 2 at q = (0, 1/11, 0), ×2, 4 cm⁻¹, 1.0 km/s, 87 ps, 2.1%; branch 2 at q = (1/5, 0, 0), ×2, 7 cm⁻¹, 1.7 km/s, 19 ps, 1.7%; branch 1 at q = (0, 1/11, 1/11), ×4, 6 cm⁻¹, 1.0 km/s, 36 ps, 1.5%; branch 3 at q = (0, 1/11, 1/11), ×4, 11 cm⁻¹, 1.9 km/s, 9.7 ps, 1.4%; branch 3 at q = (0, 0, 1/11), ×2, 9 cm⁻¹, 2.2 km/s, 12 ps, 1.4%; branch 2 at q = (1/5, 0, −1/11), ×2, 6 cm⁻¹, 1.1 km/s, 40 ps, 1.3%; branch 1 at q = (1/5, 1/11, −1/11), ×4, 7 cm⁻¹, 1.1 km/s, 24 ps, 1.3%. The modes nearest Γ also stand for the longer waves that the mesh misses, so their shares, and those of the lowest frequencies, depend on the mesh. The four-phonon rates are sampled at random, so the lifetime and share of a mode that is scattered mostly that way can be far off.", "It would be 24% higher without four-phonon scattering, 1% higher with one isotope of each element, and the same by relaxation times, which treat every collision as resisting the flow. Tunnelling between modes gives 41% of it, or 0.10 W/(m K), which is left out of the shares of the heat above. Our own correction for the longest sound waves, which phono3py's mesh samples poorly, gives 6% of the conductivity. In grains of 100 nm, whose walls scatter every phonon, it is 0.24 W/(m K), or 96% as much. That includes 0.10 W/(m K) of tunnelling, which was calculated again with the walls' scattering added to the modes' widths. Of the heat in those grains, tunnelling aside, half is carried below 19 cm⁻¹ and nine tenths below 253, and the lowest three branches carry 62%. With tunnelling, the conductivity within such a grain is 0.22 W/(m K) along a, 0.29 along b and 0.20 along c. Tunnelling isn't calculated again for the mean values without four-phonon scattering and with one isotope of each element, but is held at 0.10 W/(m K).", "By the fitted force constants, the lowest optical mode at Γ is 29 cm⁻¹, with 89% of its kinetic energy on Tl; and the lowest mode of the waves that double the cell, at q = (0, 0, 1/2), is 11 cm⁻¹, moving the atoms mostly along b, with 44% of its kinetic energy on Tl, 22% on Pa, 21% on I and 12% on Cl. Under 40 cm⁻¹ the fit can be off by tens of cm⁻¹, and can hide a weak instability. A mode can be low because its atoms are heavy, so these shares needn't show which atom is held most loosely.", "At 300 K its phonons are strongly damped. Heat then also shifts their frequencies, which is left out, and can change the value by a third or more.", "A separate calculation of its harmonic spectrum, by frozen waves, found no imaginary mode at its own wavevectors.", "The remaining notes are on the crystal's structure and ground state.", "The crystal's relaxation moved far from the starting structure.", "The ground state's moments on protactinium are the spins alone, without the orbital moments that spin–orbit coupling brings. The real moments on protactinium, and their order, may be quite different, or they may vanish.", "The magnetic order is undecided, since the lowest states are too close to rank with confidence. The spins lie 7.1 Å or more apart and hardly couple, so they would be paramagnetic at all but the lowest temperatures."]}, "run_times": {"this_property": ["Drawing of randomly displaced supercells: 1 s on 4 vCPUs (AMD EPYC).", "r²SCAN+rVV10 single point, 162 runs (spin-polarised): from 12 s (27 atoms, 9 k-points) to 3.0 min (45 atoms, 18 k-points) on 16 vCPUs, summing to 85 min.", "PBEsol+U single point, 4 runs (9 atoms, spin-polarised): from 7 s (18 k-points, light settings) to 34 s (36 k-points) on 4 vCPUs (Intel Xeon), summing to 66 s.", "PBEsol+U search for the lowest filling of the orbitals, 2 runs (9 atoms, 9 k-points, spin-polarised, light settings): 7 to 43 s each on 4 vCPUs (Intel Xeon).", "PBEsol+U relaxation (9 atoms, 36 k-points, spin-polarised, 18 steps): 4.6 min on 4 vCPUs (Intel Xeon).", "PBEsol+U relaxation, 2 runs (9 atoms, spin-polarised): 30 s (36 k-points, 3 steps) and 31 s (120 k-points, 2 steps) on 16 vCPUs (Intel Xeon).", "PBEsol+U single point with band energies, 2 runs (9 atoms, 120 k-points, spin-polarised): 23 s (bands at 75 k-points) and 30 s (bands at 30 k-points) on 16 vCPUs (Intel Xeon).", "PBEsol+U DFPT permittivity and Born charges with their ground state (9 atoms, 36 k-points, 48-point k-mesh for the field's response in a reduced basis, 360-point k-mesh for the sum of the electric susceptibility, spin-polarised): 2.9 min on 16 vCPUs (Intel Xeon).", "phono3py and FourPhonon, phonon Boltzmann transport with three-phonon scattering and randomly sampled four-phonon processes, after a fit of force constants to given forces (9 atoms, 1,210 three-phonon q-points): 6.8 min on 16 vCPUs (AMD EPYC).", "Together these used 26 vCPU-hours."]}}